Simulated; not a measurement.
{"formula": "Sr2CoTcO6", "space_group": "P-1", "property": "refractive index and optical absorption", "method": {"name": "r²SCAN+U by independent particles, moved to HSE06's gap, without excitons, local fields, phonons or spin–orbit coupling", "program": "dft", "known_error": "We have no test on magnets, and in our tests on 54 other crystals with direct gaps over 1.2 eV, it missed the refractive index measured below the gap by 3% on average."}, "notes": ["The onsets share the error of HSE06's gap. In our tests on 44 magnetic insulators of 3d metals, HSE06 missed the measured gap, mostly an edge of absorption, by 0.7 eV on average, and was usually too wide.", "The remaining notes are on the crystal's structure and ground state.", "r²SCAN+U can choose the wrong magnetic order, or give one to a crystal that really has none.", "With a U, an order of the d orbitals can distort a crystal far more than it really does."], "caution": "Some of these results are doubtful; see the notes after them.", "structure": {"cell": {"a": 5.504, "b": 5.52, "c": 5.557, "alpha": 119.1, "beta": 119.24, "gamma": 90.36}, "sites": [["Sr", "2i", 0.2518, 0.7502, 0.5019], ["Co", "1a", 0, 0, 0], ["Tc", "1e", 0.5, 0.5, 0], ["O", "2i", 0.2228, 0.2974, 0.9966], ["O", "2i", 0.2525, 0.2728, 0.5195], ["O", "2i", 0.3027, 0.7907, 0.0195]], "relaxed_in": "r²SCAN+U (U = 2.3 eV on Co)", "starting_structure": "a calculated one, made by putting other elements into a structure from the Materials Project or the Crystallography Open Database and relaxing it with the learned potential PET-OMat"}, "values": {"refractive_index_at_long_wavelengths": 2.75, "electronic_permittivity": 7.57, "refractive_index_at_589_nm": 2.79, "refractive_index_at_589_nm_by_polarisation": {"at 35° from b": 2.54, "at 36° from a": 2.82, "at 42° from c": 3.02}, "birefringence_at_long_wavelengths": 0.391, "birefringence_at_589_nm": 0.479, "abbe_number": null, "onset_of_direct_absorption_at_1_per_μm_eV": 1.48, "onset_above_band_gap_eV": 0.09, "onset_of_direct_absorption_at_10_per_μm_eV": 1.5, "direct_absorption_at_589_nm_per_μm": 9.8, "efficiency_of_an_ideal_solar_cell_0.5_μm_thick_by_direct_absorption_percent": 28.8}, "ground_state": {"method": "r²SCAN+U", "program": "dft", "energy_above_hull_meV_per_atom": 0, "magnetic_order": "antiferromagnetic"}, "notes_on_the_results": {"notes": ["Every transition is moved up by 1.12 eV, which makes the least direct gap 1.48 eV, as in HSE06. The band gap in HSE06 is 1.38 eV, and without phonons nothing is absorbed between the two.", "The transition across r²SCAN+U's least direct gap is forbidden or nearly so: its Kane energy 2|p|²/m is under 0.01 eV. The first transition at that point whose mean Kane energy is 1 eV or more lies 2.44 eV higher. But absorption is strong just above that gap, so the transition across the least direct gap doesn't describe the edge.", "The polarisations' onsets lie close together: their spread, from where one reaches 1 per μm to where all do, is 0.01 eV.", "Up to 8 eV, the mean ε₂, smoothed by 0.1 eV, has peaks of 8.4 at 1.6 eV, 9.5 at 2.5 eV, 5.9 at 4.6 eV and 3.6 at 6.8 eV.", "Light of 589 nm lies above the direct gap, so the index there is the real part of a complex one, which we haven't tested and which can change fast with the wavelength. The mean index rises by 0.4442 from 656 to 486 nm, for an Abbe number of 4.0, which doesn't count, since the crystal absorbs at or near those wavelengths.", "Sunlight (AM1.5G) offers 33.6 mA/cm² above the band gap of 1.38 eV, of which a film 500 nm thick on a mirror, with no reflection at its front, absorbs 29.0 by direct transitions. With only the radiative loss of a perfect absorber with that gap, a film's efficiency would be 28.8%. That is as uncertain as the absorption near the edge.", "The shift exceeds the gap that it corrects, so the strength of the absorption near the edge is uncertain. Where that absorption is strong, the index is uncertain too, even at long wavelengths. In a magnet one shift for all transitions is crude, and those within an ion's own shell, which colour many such crystals, are missing.", "HSE06 can hold up moments and open a false gap in a compound of a 4d or 5d metal that is really a metal, as many ruthenates and molybdates are.", "The remaining notes are on the crystal's structure and ground state.", "The crystal's relaxation began in space group I4/m with 10 atoms in the primitive cell, and didn't keep that symmetry.", "The crystal has moments on Tc, which has no U, and in our tests on such compounds so narrow a gap in r²SCAN+U was typically a seventh of HSE06's."]}, "run_times": {"this_property": ["HSE06 single point with band energies (20 atoms, 32 k-points, bands at 5 k-points, spin-polarised): 2.6 min on 16 vCPUs (Intel Xeon).", "r²SCAN+U single point with independent-particle optics (20 atoms, 405 k-points, 184 bands, k·p interpolation between the k-points, spin-polarised): 4.3 min on 16 vCPUs (Intel Xeon).", "r²SCAN+U single point with independent-particle optics (20 atoms, 405 k-points, 1 k-point for the optics, 64 empty bands, spin-polarised): 3.2 min on 16 vCPUs (AMD EPYC).", "Together these used 2.7 vCPU-hours."]}}